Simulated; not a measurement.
{"formula": "Ba2AgO2F", "space_group": "R-3m", "property": "spin–orbit splittings at the band edges", "method": {"name": "r²SCAN with spin–orbit coupling", "program": "dft", "known_error": "In our tests on 11 semiconductors with no atom heavier than tellurium, r²SCAN's split-off energies were typically 5% under the measured ones (in Carrier and Wei, arXiv:cond-mat/0403409), while its gaps are usually too narrow, and its spin splittings have had only one test against measurement (Sakano et al., arXiv:1205.3005)."}, "notes": ["The bands, and so the gap, were made self-consistent with spin–orbit coupling, with no atom moved.", "The crystal has an inversion, which with time reversal keeps every level twofold, so no band's spins are split.", "Coordinates of k are in the reciprocal axes of the conventional cell.", "The remaining notes are on the crystal's structure and ground state.", "r²SCAN puts Cu's and Ag's filled d levels too high, so such a compound's gap is typically 0.8 to 1.5 eV too narrow, and can close."], "values": {"r²SCAN_gap_without_the_coupling_eV": 3.06, "r²SCAN_gap_with_the_coupling_eV": 3.05, "valence_top_at": "near k = (0.28, 0.28, 1.47)", "conduction_bottom_at": "Γ", "valence_spin_splitting_meV": 0, "valence_spin_splitting_coefficient_α_eV_Å": 0, "conduction_spin_splitting_meV": 0, "conduction_spin_splitting_coefficient_α_eV_Å": 0}, "structure": {"cell": {"a": 4.186, "c": 26.774}, "sites": [["Ag", "3a", 0, 0, 0], ["Ba", "6c", 0, 0, 0.2297], ["O", "6c", 0, 0, 0.0757], ["F", "3b", 0, 0, 0.5]], "relaxed_in": "r²SCAN", "starting_structure": "a calculated one from the Alexandria database"}, "ground_state": {"method": "r²SCAN", "program": "dft", "energy_above_hull_meV_per_atom": 50, "magnetic_order": "none"}, "notes_on_the_results": {"notes": ["Without the coupling, neither edge is a threefold level that lies clear of the other bands, so no split-off energy is given."]}, "run_times": {"this_property": ["r²SCAN+SOC single point with band energies (6 atoms, 100 k-points, with a search for the band edges over many further k-points): 9 s on 16 vCPUs (AMD EPYC)."]}}